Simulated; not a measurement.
{"formula": "Mg2(PO4)(OH)·3H2O", "space_group": "P2_1/c", "property": "effective masses", "method": {"name": "r²SCAN without spin–orbit coupling or phonons, as the bare bands' conductivity masses, averaged over each edge's carriers at 300 K", "program": "The DFT code and BoltzTraP2 26.3.1", "known_error": "We have no test on bands as narrow as its holes', whose masses depend strongly on the functional, and whose real carriers often hop as small polarons, while in our tests the electrons' masses of 12 semiconductors were 8% off HSE06's."}, "notes": ["A carrier's mass is the harmonic mean over directions.", "The distance to the next band is the least at one k-point, among the states within 0.1 eV of the edge.", "A density-of-states mass gives the effective density of states at 300 K, and can lie under the conductivity mass where a band isn't parabolic.", "The remaining notes are on the crystal's structure and ground state.", "The gap in r²SCAN is typically 20 to 30% too narrow, by our tests."], "values": {"electron_mass_mₑ": 0.49, "electron_masses_by_direction_mₑ": {"along b": 0.48, "at 10° from [10−1]": 0.49, "at 31° from the normal to the bc plane": 0.5}, "electron_density_of_states_mass_mₑ": 0.49, "effective_density_of_conduction_states_at_300_K_per_cm3": 8.6e+18, "conduction_bottom_at": "Γ", "distance_to_the_next_conduction_band_eV": 0.92, "hole_mass_mₑ": 12, "hole_masses_by_direction_mₑ": {"at 20° from c": 7.9, "at 20° from the normal to the bc plane": 14, "along b": 22}, "hole_density_of_states_mass_mₑ": 9.6, "effective_density_of_valence_states_at_300_K_per_cm3": 7.5e+20, "valence_top_at": "Γ", "distance_to_the_next_valence_band_eV": 0.0}, "structure": {"cell": {"a": 4.704, "b": 12.91, "c": 10.42, "beta": 104.59}, "sites": [["Mg", "4e", 0.051, 0.0103, 0.1552], ["Mg", "4e", 0.0609, 0.7111, 0.5013], ["H", "4e", -0.0107, 0.1811, 0.7574], ["H", "4e", 0.0491, 0.1117, 0.4143], ["H", "4e", 0.3146, 0.1813, 0.84], ["H", "4e", 0.3436, 0.1708, 0.4537], ["H", "4e", 0.3849, 0.6059, 0.8526], ["H", "4e", 0.4337, 0.5653, 0.5251], ["H", "4e", 0.4432, 0.0083, 0.6796], ["P", "4e", 0.4011, 0.6776, 0.2765], ["O", "4e", 0.1226, 0.1469, 0.8357], ["O", "4e", 0.1692, 0.1552, 0.4851], ["O", "4e", 0.2089, 0.5797, 0.2389], ["O", "4e", 0.2259, 0.5639, 0.5166], ["O", "4e", 0.2603, 0.7461, 0.8572], ["O", "4e", 0.2898, 0.1465, 0.142], ["O", "4e", 0.3619, 0.5346, 0.8212], ["O", "4e", 0.4162, 0.7326, 0.1464]], "relaxed_in": "r²SCAN", "starting_structure": "a measured one from the Crystallography Open Database"}, "ground_state": {"method": "r²SCAN", "program": "dft", "energy_above_hull_meV_per_atom": 0, "magnetic_order": "none"}, "run_times": {"this_property": ["r²SCAN single point with band energies, 6 runs (72 atoms, 20 k-points): from 11 s (bands at 5 k-points) to 2.5 min (bands at 320 k-points) on 16 vCPUs (AMD EPYC), summing to 5.6 min.", "BoltzTraP2, band interpolation and Boltzmann transport (72 atoms, 14 bands, 317 irreducible k-points): 11 s on 4 vCPUs (AMD EPYC).", "Together these used 91 vCPU-minutes."]}}